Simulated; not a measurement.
{"formula": "La6GeBi2Te3", "space_group": "C2/m", "property": "electric field gradients and quadrupole couplings", "method": {"name": "r²SCAN+rVV10", "program": "dft", "known_error": "In our tests on 74 crystals, 83 quadrupole couplings of various elements lay typically 10% from the measured ones, and within 25% four times in five, though small ones can be far off."}, "notes": ["The gradients are for atoms at rest. Vzz is the tensor's principal value of largest size. A coupling is the size of eQVzz/h, for the isotope's tabulated quadrupole moment Q (Stone, IAEA, INDC(NDS)-0833, 2021, and for Bi arXiv:2503.19488). A site's number counts its element's sites in the structure's order. The gradients are calculated with harder PAW data than usual, which can change the gradients at elements other than Bi by about a tenth.", "Spin–orbit coupling is left out, which can move the gradients at and beside Bi and Te. In our tests it moved some heavy elements' by next to nothing, and Bi's in Bi₂Se₃ by over half."], "caution": "Some of these results are doubtful; see the notes after them.", "values": {"sites": {"La1": {"Vzz_1e21_V_per_m2": -1.31, "asymmetry": 0.35, "isotope": "139La", "quadrupole_coupling_size_MHz": 6.52, "highest_NQR_line_MHz": 1.38}, "La2": {"Vzz_1e21_V_per_m2": -0.21, "asymmetry": 0.17, "isotope": "139La", "quadrupole_coupling_size_MHz": 1.05, "highest_NQR_line_MHz": 0.225}, "La3": {"Vzz_1e21_V_per_m2": 1.44, "asymmetry": 0.67, "isotope": "139La", "quadrupole_coupling_size_MHz": 7.19, "highest_NQR_line_MHz": 1.47}, "Ge": {"Vzz_1e21_V_per_m2": 1.1, "asymmetry": 0.07, "isotope": "73Ge", "quadrupole_coupling_size_MHz": 5.21, "highest_NQR_line_MHz": 0.868}, "Bi": {"Vzz_1e21_V_per_m2": 4.28, "asymmetry": 0.18, "Vzz_axis": "at 56° to its shortest bond (to La)", "isotope": "209Bi", "quadrupole_coupling_size_MHz": 43.7, "highest_NQR_line_MHz": 7.26}, "Te1": {"Vzz_1e21_V_per_m2": -3.63, "asymmetry": 0.09}, "Te2": {"Vzz_1e21_V_per_m2": -2.06, "asymmetry": 0.76}}}, "structure": {"cell": {"a": 20, "b": 4.583, "c": 9.207, "beta": 103.08}, "sites": [["La", "4i", 0.1572, 0, 0.0797], ["La", "4i", 0.1663, 0, 0.5824], ["La", "4i", 0.4993, 0, 0.2281], ["Ge", "2a", 0, 0, 0], ["Bi", "4i", 0.3335, 0, 0.6658], ["Te", "2c", 0, 0, 0.5], ["Te", "4i", 0.3302, 0, 0.165]], "relaxed_in": "r²SCAN+rVV10", "starting_structure": "a calculated one from the Alexandria database"}, "ground_state": {"method": "r²SCAN+rVV10", "program": "dft", "energy_above_hull_meV_per_atom": 13, "magnetic_order": "none"}, "notes_on_the_results": {"notes": ["By Löwdin's projections, Bi's p orbital along the axis of Vzz holds 1.29 electrons, and the two across it 1.28 each on average. These counts move charge from anions to cations, so they compare only between sites with like neighbours, and to about 0.03 electron. In our tests an imbalance of under 0.2 electron followed the gradient poorly.", "At La1, La2, La3, Ge, Te1 and Te2, a coarser mesh of k-points may change the gradient by up to a quarter, or by 0.04 × 10²¹ V/m² where it is small."]}, "run_times": {"this_property": ["r²SCAN+rVV10 single point with electric field gradients, 2 runs (12 atoms, 800 eV cutoff): 68 s (240 k-points) and 1.9 min (576 k-points) on 16 vCPUs (AMD EPYC).", "r²SCAN+rVV10 single point (12 atoms, 240 k-points): 36 s on 16 vCPUs (AMD EPYC).", "Together these used 57 vCPU-minutes."]}}